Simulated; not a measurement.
{"formula": "NaPO3", "space_group": "P-1", "property": "point defect", "of": {"defect": "S on O's site", "site": ["O", "2i", 0.1271, 0.7334, 0.5099]}, "method": {"name": "r²SCAN supercell at one k-point, searched from several starting structures in PBEsol, corrected for its size, and set against HSE06's band edges", "program": "VASP 6.6.1, with our DFT code for the band edges and the permittivity, and pydefect 0.10.1 for the correction"}, "notes": ["An electron that might trap itself beside it wasn't sought. Only the nearest neighbours are listed, so longer bonds may be left out.", "The remaining notes are on the crystal's structure and ground state.", "The gap in r²SCAN is typically 20 to 30% too narrow, by our tests."], "caution": "Some of these results are doubtful; see the notes after them.", "structure": {"cell": {"a": 7.017, "b": 7.066, "c": 7.832, "alpha": 93.61, "beta": 103.12, "gamma": 90.01}, "sites": [["Na", "2i", 0.0551, 0.2516, 0.2799], ["Na", "2i", 0.256, 0.4769, 0.0148], ["Na", "2i", 0.4215, 0.7434, 0.7017], ["P", "2i", 0.0405, 0.7369, 0.3187], ["P", "2i", 0.2806, 0.9461, 0.1162], ["P", "2i", 0.3792, 0.2644, 0.6784], ["O", "2i", 0.0431, 0.5623, 0.2016], ["O", "2i", 0.1271, 0.7334, 0.5099], ["O", "2i", 0.132, 0.9133, 0.2424], ["O", "2i", 0.1772, 0.1839, 0.7105], ["O", "2i", 0.2424, 0.8062, 0.962], ["O", "2i", 0.2755, 0.1541, 0.0956], ["O", "2i", 0.3658, 0.2694, 0.4873], ["O", "2i", 0.4415, 0.4381, 0.7968], ["O", "2i", 0.4893, 0.9124, 0.247]], "relaxed_in": "r²SCAN", "starting_structure": "a calculated one from the Materials Project"}, "values": {"stable_charges": null, "transition_levels": null, "formation_energy_with_fermi_level_at_valence_band_top_eV": null, "formation_energy_with_fermi_level_in_mid_gap_eV": null}, "ground_state": {"method": "r²SCAN", "program": "our DFT code", "energy_above_hull_meV_per_atom": 0, "magnetic_order": "none"}, "notes_on_the_results": {"notes": ["Charges from +2 to −2 were calculated, in a supercell of 90 atoms whose images lie 10.0 Å apart. There, at one mean-value k-point, away from Γ, VASP relaxed 20 defect structures with PBEsol, and then, with r²SCAN, the best at each charge that the defect held. A relaxation stops, often at its first step in the second functional, once it is predicted to gain under 4 meV more in the first or 8 meV in the second, and that gain is counted. One that runs out of steps may have up to 50 meV left. The size correction (after Kumagai and Oba) uses a static permittivity of 4.6 to 5.8 by axis. Of three sites it is on the one that is lowest at a charge of 0, by 0.12 and 0.30 eV in PBEsol. Its other charges were started only there, and on another site its levels may differ. Of the nine sites that O has, only three were calculated.", "The band edges are HSE06's, by our DFT code, 7.2 eV apart. Aligned by the mean electrostatic potential, HSE06's valence-band top lies 0.85 eV below r²SCAN's, and its conduction-band bottom 0.33 eV above r²SCAN's, whose gap is 6.02 eV with the supercell's settings. Unless it is said below, a deep level stays put while those edges move, so its depth changes by that edge's shift.", "The defect's levels aren't settled, since at a charge of +2 a run didn't finish or didn't settle.", "The study goes on without counting those runs of the defect, so none of the numbers below is settled. As the Fermi level rises through the gap, the defect's charge goes from +2 to +1, then 0, then −2. (+2/+1) lies 0.61 eV above the valence-band top and 6.59 eV below the conduction-band bottom. (+1/0) lies 1.31 eV above the valence-band top and 5.89 eV below the conduction-band bottom. (0/−2) lies 6.21 eV above the valence-band top and 0.99 eV below the conduction-band bottom. It takes more than one electron at once (negative U), and there the charge −1 lies 0.47 eV higher.", "At a charge of 0, it has 1 P at 1.94 Å and 2 Na at 2.52 to 2.62 Å, where O had 1 P at 1.48 Å and 2 Na at 2.26 to 2.30 Å, and lies 0.5 Å off the site. At a charge of +1, with one unpaired electron and 64% of the atoms' spin on one S, it has 1 P at 2.02 Å and 2 Na at 2.56 to 2.79 Å, where O had 1 P at 1.48 Å and 2 Na at 2.26 to 2.30 Å, and lies 0.7 Å off the site. At a charge of +2, it has 1 O at 1.74 Å and 1 P at 2.11 Å, where O had 1 P at 1.48 Å and 2 Na at 2.26 to 2.30 Å (of which 2 Na are now 2.56 to 2.93 Å away), and lies 0.9 Å off the site, and 2 O atoms have moved 0.9 to 1.2 Å towards the defect's site. At a charge of −2, it has 1 P at 2.04 Å and 3 Na at 2.49 to 2.77 Å, where O had 1 P at 1.48 Å and 2 Na at 2.26 to 2.30 Å, and lies 1.2 Å off the site, and one O atom has moved 1.0 Å away from the defect's site.", "Formation energy, not settled: 0.73 eV with the Fermi level in mid-gap (−1.20 eV at the valence-band top and −1.26 eV at the conduction-band bottom), under the conditions of growth that favour the defect most, with chemical potentials, counted from the elements at 0 K, of 0.00 eV for S and −2.85 eV for O, in equilibrium with solid Na₂P₂S₆ from the Materials Project. Where the energy is below zero, the defect would form until it had moved the Fermi level.", "At a charge of −2 the defect can capture a hole from the valence-band top, which frees 5.74 eV. Its luminescence isn't settled, since its levels aren't, so these numbers are only for information. The atoms then move, by 3.8 amu^½ Å in mass-weighted distance, and give 1.66 eV to phonons, so the emission peaks at 4.08 eV. Of that relaxation, 0.37 eV is the correction for the cell's size, mostly for the ions' polarisation beyond it. The motion and its forces are only those within the cell. By the forces that set off that motion, the phonons' mean energy is 61 meV, and so the Huang–Rhys factor is 27. That makes the band 0.75 eV wide at half its height in the cold, and 0.82 eV at 300 K. The two states' parabolas cross 2.5 eV up, which is the classical barrier to capture without light. Any error in HSE06's gap passes into these energies. This capture is at the level (−1/−2), 5.74 eV above the valence-band top and 1.46 eV below the conduction-band bottom. That isn't among the levels above, since the state at a charge of −1 misses being stable by 0.47 eV where it comes nearest. In that state, with one unpaired electron and 85% of the atoms' spin on one P, one S and one O, it has 1 P at 2.03 Å and 3 Na at 2.52 to 2.87 Å, where O had 1 P at 1.48 Å and 2 Na at 2.26 to 2.30 Å, and lies 1.0 Å off the site.", "At a charge of +2 at least one starting structure didn't settle, or rearranged the whole cell, and is left out."], "on_the_method": {"known_error": "This sort of defect wasn't checked systematically, but donors' levels deeper than 0.1 eV were 0.4 eV from measured ones on average, and anion vacancies' 0.6 eV; formation energies were 0.5 eV off for Schottky and Frenkel pairs, nearly all in halides, and a like calculation of neutral oxygen vacancies was 0.8 eV off."}}, "run_times": {"this_property": ["Our DFT code, r²SCAN single point (30 atoms, 24 k-points): 26 s on 4 vCPUs (Intel Xeon Platinum 8259CL).", "Our DFT code, HSE06 single point with band energies (30 atoms, 18 k-points, bands at 1 k-point): 1.8 min on 16 vCPUs (AMD EPYC).", "Our DFT code, r²SCAN single point with band energies (30 atoms, 48 k-points, bands at 4 k-points): 10 s on 16 vCPUs (AMD EPYC).", "Our DFT code, r²SCAN DFPT Γ-point phonons, permittivity and Born charges with their ground state (30 atoms, 24 k-points, further k-points of its own for the field's response): 53 s on 16 vCPUs (AMD EPYC).", "pydefect, finite-size charge corrections, 18 runs: 3 to 4 s each on 4 vCPUs, summing to 55 s.", "Its runs, timed or not, include those on the perfect crystal, and any on an element, but not those behind its hull of competing phases."]}}